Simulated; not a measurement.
{"formula": "Hf5Al3N", "space_group": "P6_3/mcm", "property": "dilute substitutional solute", "of": {"solute": "Y"}, "method": {"name": "r²SCAN supercell, relaxed in a fixed cell and corrected for its strain", "program": "dft", "known_error": "In pure non-magnetic metals, plain r²SCAN missed 22 measured heats of solution by 0.13 eV on average and up to 0.5, 32 changes of volume by 0.6 Å³ and up to 3.8, with transition metals' the worst, and 18 bindings with a vacancy by 0.07 eV and up to 0.2, and all three heats at saturation were 0.3 to 0.7 eV too high; no compound was checked."}, "notes": ["One atom of Y took the place of one of Hf or Al or N in a supercell of 54 atoms that repeats every 9.8 Å, and the atoms were relaxed in the fixed cell. Each of four unlike sites was calculated.", "An element's sites are numbered in the order in which the structure lists them.", "The values leave out spin–orbit coupling."], "structure": {"cell": {"a": 8.053, "c": 5.651}, "sites": [["Hf", "4d", "1/3", "2/3", 0], ["Hf", "6g", 0.225, 0, 0.25], ["Al", "6g", 0.5962, 0, 0.25], ["N", "2b", 0, 0, 0]], "relaxed_in": "r²SCAN", "starting_structure": "a calculated one from the Materials Project"}, "values": {"replaces": "Hf", "site": ["Hf", "6g", 0.225, 0, 0.25], "heat_of_solution_from_its_element_eV": 0.26, "chemical_potential_of_the_replaced_atom_for_that_heat_from_its_element_eV": -0.28, "heat_of_solution_at_saturation_eV": 0.66, "change_of_volume_Å3_per_solute_atom": 8.6}, "ground_state": {"method": "r²SCAN", "program": "dft", "energy_above_hull_meV_per_atom": 50, "magnetic_order": "none"}, "notes_on_the_results": {"notes": ["Its heat of solution on Hf2 is 0.26 eV, counted from hcp Y (space group P6_3/mmc, ferromagnetic in r²SCAN, unlike the real metal; the moments lower that metal by about 40 meV per Y atom). By these energies the host lies above a mixture of other phases, and so can't grow in equilibrium. The conditions that those would set stand in for its growth, with a chemical potential, counted from the element at 0 K, of −0.28 eV for Hf. The heat would be 0.78 eV on Hf1, 2.54 eV on Al and 3.70 eV on N. At saturation the heat on Hf2 is 0.66 eV, with chemical potentials, counted from the elements at 0 K, of −0.40 eV for Y and −0.28 eV for Hf, in equilibrium with solid Hf₆Al₇ from Alexandria, solid Hf₄Al₃ from the Materials Project and solid YAl₂ from the Materials Project. That heat depends on how stable solid Hf₆Al₇ really is, for which only a predicted structure was used. The higher the heat at saturation, the less dissolves. The host lies 50 meV per atom above its competing phases of other formulas, and is taken as level with them for the chemical potentials, which is a convention: setting them by the host and some of those phases could move a heat by many times that much.", "With the Y on Hf2, relaxing moves the nearest atoms: 2 N by 0.08 Å outwards. The Y ends 0.06 Å off the site, and as nearest neighbours has 2 N at 2.42 Å and 2 Al at 2.89 Å. By the cell's stress and the host's bulk modulus, each atom of Y would swell the crystal by 8.6 Å³, or 49% of a mean atom's volume. For the fixed cell's strain, 0.02 eV has been taken off its energy there. This state has no moments, and no run started with one on the solute.", "On Hf1 the Y would change the volume by +7.2 Å³, and has 6 Al at 2.85 to 2.94 Å and 4 Hf at 2.86 to 3.41 Å. On Al it would change the volume by +9.7 Å³, and has 9 Hf at 2.94 to 3.40 Å and 2 Al at 2.94 to 3.28 Å. On N it would change the volume by +24.2 Å³, and has 6 Hf at 2.84 Å and 2 N at 2.86 Å.", "No site between the atoms was calculated. Each cell was relaxed again after the Y had been pushed 0.3 Å off its place, so that no symmetry could hold it. That lowered the cell's energy by 0.03 eV for the lone Y on Hf2 and 0.03 eV for the lone Y on Hf1, and the results above are for those forms. A lower form may still have been missed. Zero-point motion and the entropy of vibrations are left out."]}, "run_times": {"this_property": ["Choice of a supercell: 2 s on 16 vCPUs (AMD EPYC).", "r²SCAN single point (18 atoms, 525 k-points): 2.4 min on 16 vCPUs (AMD EPYC).", "r²SCAN single point, 12 runs: from 76 s to 8.0 min (both of those: 54 atoms, 175 k-points) on 16 vCPUs (AMD EPYC), summing to 54 min.", "r²SCAN relaxation in a fixed cell, 14 runs (54 atoms, 3×3×3 k-mesh): from 24 s (5 steps) to 3.7 min (8 steps) on 16 vCPUs (AMD EPYC), summing to 25 min.", "Together these used 22 vCPU-hours.", "Its runs, timed or not, include those on the perfect crystal, but not any shared ones behind its elements' energies and its competing phases."]}}